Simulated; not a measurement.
{"formula": "CaZn(CO3)2", "space_group": "R-3", "property": "point defect", "of": {"defect": "interstitial H"}, "method": {"name": "r²SCAN supercell at one k-point, searched from several starting structures in PBEsol, corrected for its size, and set against HSE06's band edges", "program": "VASP 6.6.1, with our DFT code for the band edges and the permittivity, and pydefect 0.10.1 for the correction", "known_error": "Hydrogen's levels were 0.07 eV from measured ones on average in eight semiconductors, though in wide gaps it came out deep where a shallow state is also seen; formation energies were 0.5 eV off for Schottky and Frenkel pairs, nearly all in halides, and a like calculation of neutral oxygen vacancies was 0.8 eV off."}, "notes": ["Charges from +1 to −1 were calculated, in a supercell of 80 atoms whose images lie 9.6 Å apart. There, at one mean-value k-point, away from Γ, VASP relaxed ten defect structures with PBEsol, and then, with r²SCAN, the best at each charge that the defect held. A relaxation stops, often at its first step in the second functional, once it is predicted to gain under 4 meV more in the first or 8 meV in the second, and that gain is counted. One that runs out of steps may have up to 50 meV left. The size correction (after Kumagai and Oba) uses a static permittivity of 8.0 to 9.9 by axis.", "Only its likeliest places were calculated, so a lower one may have been missed. Only the nearest neighbours are listed, so longer bonds may be left out. HSE06 often makes so wide a gap too narrow, by a few tenths of an eV or, in the widest, by over 2 eV, so levels may lie further from one edge or both than is given, and one just inside the true gap may be missed. The edges' error also passes into the formation energies of charged states, and of those with a shallow or localised carrier.", "The remaining notes are on the crystal's structure and ground state.", "The gap in r²SCAN is typically 20 to 30% too narrow, by our tests."], "values": {"host_band_gap_eV": 6.18, "stable_charges": [1, -1], "transition_levels": [{"charges": "+1/-1", "above_valence_band_eV": 3.17, "below_conduction_band_eV": 3.01}], "formation_energy_with_fermi_level_at_valence_band_top_eV": {"+1": -1.4, "-1": 4.94}, "formation_energy_with_fermi_level_in_mid_gap_eV": 1.69, "growth_for_these_energies": {"favours_the_defect": "most", "chemical_potentials_from_elements_at_0_K_eV": {"H": -0.71}, "in_equilibrium_with": ["H₂ gas at 1000 K and 1 bar"]}}, "structure": {"cell": {"a": 4.812, "c": 16.017}, "sites": [["Ca", "3a", 0, 0, 0], ["Zn", "3b", 0, 0, 0.5], ["C", "6c", 0, 0, 0.2423], ["O", "18f", 0.0275, 0.2799, 0.2436]], "relaxed_in": "r²SCAN", "starting_structure": "a calculated one from the Materials Project"}, "ground_state": {"method": "r²SCAN", "program": "our DFT code", "energy_above_hull_meV_per_atom": 1, "magnetic_order": "none"}, "notes_on_the_results": {"notes": ["Aligned by the mean electrostatic potential, HSE06's valence-band top lies 0.94 eV below r²SCAN's, and its conduction-band bottom 0.48 eV above r²SCAN's, whose gap is 4.75 eV with the supercell's settings. Unless it is said below, a deep level stays put while those edges move, so its depth changes by that edge's shift.", "The level (+1/−1) takes more than one electron at once (negative U), and there the charge 0 lies 1.52 eV higher.", "At a charge of +1, it has 1 O at 1.10 Å. At a charge of −1, it has 1 C at 1.09 Å.", "With the Fermi level at the valence-band top, the formation energy is 3.29 eV at a charge of 0. By these runs that charge is never stable.", "H₂ is taken as no richer than at 1000 K and 1 bar, and all else is at 0 K. Steam and hydrogen's other gaseous compounds are counted only as solids at 0 K, so in a crystal that hydrogen reduces easily the true formation energy is higher. With the Fermi level less than 1.40 eV above the valence-band top, or less than 1.24 eV below the conduction-band bottom, its energy is below zero, so it would form until it had pushed the Fermi level back."]}, "run_times": {"this_property": ["Our DFT code, r²SCAN single point (10 atoms, 98 k-points): 5 s on 4 vCPUs (AMD EPYC).", "Our DFT code, HSE06 single point with band energies (10 atoms, 4×4×4 k-mesh, bands at 2 k-points): 18 s on 16 vCPUs (AMD EPYC).", "Our DFT code, r²SCAN single point with band energies (10 atoms, 196 k-points, bands at 4 k-points): 7 s on 4 vCPUs (AMD EPYC).", "Our DFT code, r²SCAN DFPT Γ-point phonons, permittivity and Born charges with their ground state (10 atoms, 98 k-points, further k-points of its own for the field's response): 14 s on 16 vCPUs (AMD EPYC).", "pydefect, finite-size charge corrections, 10 runs: 2 to 3 s each on 4 vCPUs (AMD EPYC), summing to 22 s.", "Its runs, timed or not, include those on the perfect crystal, and any on an element, but not those behind its hull of competing phases."]}}